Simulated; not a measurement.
{"formula": "K3CaMn2Cl9", "space_group": "P-3m1", "property": "band gap", "method": {"name": "HSE06, without phonons or spin–orbit coupling", "program": "dft"}, "notes": ["Excitations within a partly filled d shell can absorb light far below this gap.", "The remaining notes are on the crystal's structure and ground state.", "r²SCAN+U+rVV10 can choose the wrong magnetic order, or give one to a crystal that really has none."], "structure": {"cell": {"a": 7.196, "c": 8.877}, "sites": [["K", "1a", 0, 0, 0], ["K", "2d", "1/3", "2/3", 0.318], ["Ca", "1b", 0, 0, 0.5], ["Mn", "2d", "1/3", "2/3", 0.8397], ["Cl", "3e", 0.5, 0, 0], ["Cl", "6i", 0.171, 0.829, 0.6768]], "relaxed_in": "r²SCAN+U+rVV10 (U = 1.7 eV on Mn)", "starting_structure": "a calculated one from the Alexandria database"}, "values": {"band_gap_eV": 5.7, "gap_type": "indirect", "valence_top_at": "A", "conduction_bottom_at": "Γ", "least_direct_gap_eV": 5.74, "least_direct_gap_at": "A", "sizes_of_the_largest_moments_within_atomic_spheres_μB": {"Mn": 4.45}}, "ground_state": {"method": "r²SCAN+U+rVV10", "program": "dft", "energy_above_hull_meV_per_atom": 43, "band_gap_eV": 4.85, "magnetic_order": "antiferromagnetic"}, "notes_on_the_results": {"on_the_method": {"known_error": "We have no test on such salts of divalent manganese, and in our tests on ten ionic halides without moments, to which it gave 4 to 6 eV, HSE06 was 1.1 to 2.6 eV narrower than the measured band gap."}}, "run_times": {"this_property": ["HSE06 single point with band energies (15 atoms, 18 k-points, bands at 2 k-points, spin-polarised): 27 s on 16 vCPUs (AMD EPYC)."]}}